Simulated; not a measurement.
{"formula": "Ag2BeSiTe4", "space_group": "I-4", "property": "dielectric response", "method": {"name": "r²SCAN perturbation theory for the field, and r²SCAN+rVV10 finite displacements for the vibrations, at 0 K", "program": "dft", "known_error": "In our tests against measurements, in r²SCAN, electronic permittivities over 5, in transition metals' compounds, were typically 16% too high (12 crystals), and static ones under 20 in those compounds were 13% off (10, mostly measured at room temperature)."}, "notes": ["In our tests on crystals that have gaps under 1.5 eV and no Pb or Bi, the electronic permittivity was up to 40% off.", "The indices and the reflectance, at normal incidence, hold well below the gap and above the vibrations, and the polarisability is by Clausius and Mossotti's relation. A single permittivity is a mean over directions, and the single index and the reflectance follow from the mean electronic permittivity. The principal indices are listed lowest first, and the birefringence is their spread.", "Tensors have x along a and y in the plane of a and b, and a Born tensor is that of the atom at its site's listed position, with a row for each direction of the field. An element's sites are numbered in the structure's order.", "The listed frequencies are harmonic, at Γ and transverse, with each degenerate set given once. Stability away from Γ wasn't calculated.", "The static permittivity is for a cell that keeps its shape, so it leaves out any part from a piezoelectric strain.", "The values leave out spin–orbit coupling.", "The remaining notes are on the crystal's structure and ground state.", "r²SCAN+rVV10 puts Cu's and Ag's filled d levels too high, so such a compound's gap is typically 0.6 to 1.1 eV too narrow, and can close.", "With spin–orbit coupling a gap in r²SCAN+rVV10 is usually too narrow, so it needn't be nearer the real one than the gap without."], "structure": {"cell": {"a": 6.233, "c": 11.372}, "sites": [["Ag", "2a", 0, 0, 0], ["Ag", "2c", 0, 0.5, 0.25], ["Be", "2b", 0, 0, 0.5], ["Si", "2d", 0, 0.5, 0.75], ["Te", "8g", 0.2118, 0.2455, 0.6205]], "relaxed_in": "r²SCAN+rVV10", "starting_structure": "a calculated one from the Alexandria database"}, "values": {"static_permittivity": 10.6, "electronic_permittivity": 9.07, "ionic_permittivity": 1.55, "refractive_index": 3.01, "principal_refractive_indices": [2.991, 3.022, 3.022], "birefringence": 0.031, "reflectance_below_the_gap": 0.251, "electronic_polarisability_Å3_per_formula_unit": 38.5, "static_permittivity_tensor": [[10.7, 0, 0], [0, 10.7, 0], [0, 0, 10.4]], "electronic_permittivity_tensor": [[9.13, 0, 0], [0, 9.13, 0], [0, 0, 8.95]], "born_charges_e": [{"site": "Ag1", "mean": 1.01, "tensor": [[1.1, -0.14, 0], [0.14, 1.1, 0], [0, 0, 0.82]]}, {"site": "Ag2", "mean": 1.09, "tensor": [[1.21, 0.09, 0], [-0.09, 1.21, 0], [0, 0, 0.84]]}, {"site": "Be", "mean": 1.6, "tensor": [[1.59, -0.39, 0], [0.39, 1.59, 0], [0, 0, 1.63]]}, {"site": "Si", "mean": 2.34, "tensor": [[2.27, -0.09, 0], [0.09, 2.27, 0], [0, 0, 2.49]]}, {"site": "Te", "mean": -1.51, "tensor": [[-1.41, 0.21, -0.11], [-0.05, -1.67, -0.49], [-0.19, -0.38, -1.45]]}], "infrared_active_frequencies_cm-1": [30, 59, 66, 85, 126, 136, 141, 142, 334, 335, 416, 438], "permittivity_that_each_adds": [0.09, 0.03, 0.0, 0.18, 0.19, 0.12, 0.07, 0.0, 0.28, 0.27, 0.07, 0.27], "other_optical_frequencies_cm-1": [127, 132, 152], "highest_polar_longitudinal_frequency_cm-1": 448}, "ground_state": {"method": "r²SCAN+rVV10", "program": "dft", "energy_above_hull_meV_per_atom": 4, "magnetic_order": "none"}, "notes_on_the_results": {"notes": ["Of the 1.55 that the ions add to the mean permittivity, 0.28 comes from the vibration at 334 cm⁻¹ (kinetic energy 79% Si and 14% Te), 0.27 from that at 335 cm⁻¹ (86% Si and 12% Te) and 0.27 from that at 438 cm⁻¹ (94% Be). The lowest vibration that adds 0.1 or more is at 85 cm⁻¹ (61% Te and 31% Ag), and adds 0.18. The polar vibrations' mean frequency, weighted by what each adds and taken over inverse squares, is 97 cm⁻¹.", "The lowest optical vibration's kinetic energy is 54% Ag and 45% Te, and the highest one's 94% Be."]}, "run_times": {"this_property": ["r²SCAN+rVV10 finite-difference Γ-point phonons with their ground state (8 atoms, 5×5×5 k-mesh): 6.2 min on 16 vCPUs (AMD EPYC).", "r²SCAN DFPT permittivity and Born charges with their ground state (8 atoms, 5×5×5 k-mesh, 6×6×6 k-mesh for the field's response in a reduced basis): 2.2 min on 16 vCPUs (Intel Xeon).", "Together these used 2.3 vCPU-hours."]}}